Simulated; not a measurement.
{"formula": "Au3F8", "space_group": "P2_1/c", "property": "surface energy and band edges", "of": {"face": "(1 0 0)", "termination": "F, with F at 0.30 Å, F at 0.89 Å and Au at 1.07 Å beneath it as cut"}, "method": {"name": "r²SCAN+rVV10 on a slab, with HSE06 for the band edges that are marked so", "program": "dft", "known_error": "Magnets with a gap are untested, and on ten faces of other crystals ionisation energies were on average 0.8 eV too low in r²SCAN and 0.4 eV off in HSE06, and up to 1.7 and 1.1 too low."}, "notes": ["The slab was started in the crystal's magnetic order, and no other was tried at the face.", "Layers, chains or molecules can stay where the learned potential left them, with forces under the limit, so the outer atoms' moves are unsure.", "The moments are sizes, for each element's outermost atoms, however deep those lie. Each is within a sphere whose radius is about 0.4 of its atom's shortest bond, so a change in that bond at the face changes the value by that alone.", "The cut breaks only long contacts, 4.9 Au–F (2.62 Å) per nm², for the two new faces together.", "The slab's atoms weren't shaken in DFT, so any distortion that orders the orbitals at the face may have been missed. In our tests with a U on six faces whose ions have a choice of orbitals, shaking lowered two surface energies, by 12 and 23%.", "The slab is bare and stoichiometric. A learned potential (PET-OMat) chose its cut and starting positions, from which r²SCAN+rVV10 relaxed it, with its middle held. A reconstruction may have been missed.", "The values leave out spin–orbit coupling.", "The remaining notes are on the crystal's structure and ground state.", "Without a U, the gap in r²SCAN+rVV10 of a compound with moments on an open d shell can be several times too narrow.", "r²SCAN+rVV10 can choose the wrong magnetic order, or give one to a crystal that really has none."], "caution": "The crystal's structure or ground state is in some doubt; see the notes after the results.", "values": {"surface_energy_J_per_m2": 0.25, "ionisation_energy_eV": 8.26, "electron_affinity_eV": 7.1, "ionisation_energy_hse06_eV": 9.24, "electron_affinity_hse06_eV": 6.54, "gap_at_face_eV": 1.16, "tensile_surface_stress_averaged_over_directions_N_per_m": 0.2, "outer_atoms_move_out_from_slab_middle_A": {"F": -0.03}, "moment_within_spheres_of_topmost_atoms_μB": {"Au": 0.02}, "their_moment_within_spheres_in_the_crystal_μB": {"Au": 0.01}}, "structure": {"cell": {"a": 5.117, "b": 10.645, "c": 7.63, "beta": 132.19}, "sites": [["Au", "2a", 0, 0, 0], ["Au", "4e", 0.1346, 0.1805, 0.4523], ["F", "4e", 0.0545, 0.6553, 0.7052], ["F", "4e", 0.1832, 0.5976, 0.3599], ["F", "4e", 0.3384, 0.0223, 0.6067], ["F", "4e", 0.4178, 0.2306, 0.2468]], "relaxed_in": "r²SCAN+rVV10", "starting_structure": "a measured one from the Crystallography Open Database", "slab": {"atoms": 110, "thickness_A": 19.0, "surface_cell": {"a": 7.63, "b": 10.64, "gamma": 90.0}}}, "ground_state": {"method": "r²SCAN+rVV10", "program": "dft", "energy_above_hull_meV_per_atom": 0, "magnetic_order": "ferromagnetic", "kind_of_order_is_decided_in_this_method": false}, "notes_on_the_results": {"notes": ["The remaining notes are on the crystal's structure and ground state.", "The magnetic order is undecided, since the lowest states are too close to rank with confidence.", "The gap depends on the order: in r²SCAN+rVV10 and on the same k-points, another state, with opposed spins and no net moment, has a gap that is 0.07 eV wider."]}, "run_times": {"this_property": ["The learned potential PET-OMat, first guess at the structure, which DFT may not use (22 atoms): 12 s on 4 vCPUs (AMD EPYC).", "The learned potential PET-OMat, screening and relaxations of candidate slabs, 4 runs: from 2.9 min (at most 96 atoms, 1 face) to 9.2 min (at most 96 atoms, 13 faces) on 16 vCPUs (AMD EPYC), summing to 24 min.", "r²SCAN+rVV10 relaxation in a fixed cell, 9 runs (spin-polarised, cell with vacuum): from 89 s (44 atoms, 12 k-points, 10 steps) to 5.2 min (88 atoms, 12 k-points, 9 steps) on 16 vCPUs (AMD EPYC), summing to 23 min.", "r²SCAN+rVV10 single point, 18 runs (spin-polarised): from 9 s (22 atoms, 48 k-points) to 1.9 min (88 atoms, 8 k-points, cell with vacuum) on 16 vCPUs (AMD EPYC), summing to 15 min.", "r²SCAN+rVV10 single point with band energies, 5 runs (spin-polarised): from 9 s (22 atoms, 24 k-points, bands at 1 k-point) to 4.1 min (88 atoms, 15 k-points, bands at 18 k-points, cell with vacuum) on 16 vCPUs (AMD EPYC), summing to 14 min.", "HSE06 single point with band energies (22 atoms, 24 k-points, bands at 6 k-points, spin-polarised): 75 s on 16 vCPUs (AMD EPYC).", "HSE06 single point, 4 runs (spin-polarised, cell with vacuum): from 2.8 min (44 atoms, 9 k-points) to 6.8 min (66 atoms, 6 k-points) on 16 vCPUs (AMD EPYC), summing to 20 min.", "Together these used 26 vCPU-hours.", "These runs were for 5 cuts of its faces together."]}}